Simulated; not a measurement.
{"property": "binding of a point defect to a dislocation", "host": "Ge", "host_structure": "diamond-cubic", "dislocation": "perfect screw dislocation", "burgers_vector": "1/2⟨110⟩, 4.02 Å long", "line": "⟨110⟩", "form": "glide set, reconstructed with a double period, which in r²SCAN lies 0.06 eV/Å above the lowest form found", "defect": "Hf in place of Ge", "series": ["Substitutes for Ge, and its vacancy, at the perfect screw dislocation (glide set) in Ge, by defect", "Hf in place of Ge at the dislocations of Ge, by dislocation", "Substitutional Hf at the perfect screw dislocation (glide set) in diamond-cubic elements, by host"], "definition": "The defect's energy in the perfect crystal less that at its best place found at the core, each over the same cell without it, so that a positive value means attraction. The defect is defined by the atoms added and removed, and may take any shape. The main value has the Fermi level 48% of the way up each method's own gap, which is about as near to the middle as the clean cores stay neutral in HSE06, and on each side the charge that HSE06 makes stable there, among those found. The cores' own bands keep their filling.", "cell": "A periodic cell of 576 atoms, 16.1 Å long along the line, has two straight dislocations of opposite sign. Each lies 20 Å from the nearest other, and the cell was strained to cancel its mean stress, except along the line. They were begun undissociated, and the cell is too small for widely split partials. One dislocation takes the defect.", "method": "Plane-wave PAW DFT in our DFT code, at 0 K, with no vibrations or spin–orbit coupling. Every run has a cutoff of 330 eV (the middle of its fade, and below the program's default for many elements), with our DFT code's larger frozen core for Ge, and Gaussian smearing of 0.01 eV. r²SCAN relaxed the structures, at its own lattice. The values in HSE06 and a dielectric-dependent r²SCAN hybrid (5.6% exact exchange, which is 1/ε∞ in r²SCAN) are single points on those. Each supercell's energy follows our DFT code's search for lower electronic states, magnetic ones included. The reference is a perfect supercell of 576 atoms with the same length along the line. Forces are under 0.02 eV/Å, at the k-point (¼, ¼, ¼). Charged cells have Kumagai and Oba's correction, with r²SCAN's static permittivity (a mean of 17.7), and the two cells are aligned by the potential at the atoms farthest from the cores. A charge counts only where our own test finds its carriers bound to the defect, and not spread through the cell or along a core. A carrier that only a hybrid's own relaxation would trap is missed.", "search": "At the core the learned potential PET-MAD made 63 relaxations, from unlike sites and from random leaps. At each charge of the main search another learned potential relaxed 43 starts. DFT relaxed 17 structures: the lowest of those and some sites picked for their strain or bonding, and at other charges its own lowest and some with a bond opened. The perfect crystal was searched likewise, with 7 in DFT.", "known_errors": "This kind of calculation missed its small check against measurements. In Si, r²SCAN binds neutral O 44% and neutral B 90% more strongly than measured, and neutral Au 53% more weakly, though measurements average over sites. A weaker check of sites, mostly against images of nitride alloys, passed with 9 of 10: in eight cases in GaN, AlN and diamond (four from one experiment) r²SCAN puts the solute on the observed side of the core, as its size alone would, and in GaN it picks the dislocation that gathers more Al, but not the one that gathers more Mg. Binding energies in other hosts, and the charge levels, are unchecked. In 15 repeats, a cell with 1.8 times the atoms changed r²SCAN's binding by 0.025 eV (3%) on average, and by up to 0.08 eV (20%) for a charged dopant in GaAs. In 5, a longer line changed it by 0.016 eV (1%) on average. In 29 random cases, two searches from different seeds, one twice as wide and neither with exchanges of atoms, gave main values within 0.05 eV in 25. For a vacancy and an interstitial in SiC they differed by 0.6 and 0.7 eV (19 and 66%). In 6 cases the energy at some charge differed by over 0.1 eV, so the other charges and the levels are less sure. On 67 bindings in 14 semiconductors, r²SCAN in VASP differed by 0.024 eV (2%) on average, and at most by 0.18 eV (43%), for Cu in InP. That leaves out five in which VASP ended in another spin state, and those in which it gave no value. In 58 tests of r²SCAN, PBEsol and RPBE on small cells, these settings gave forces within 0.5% of those at 600 eV with the default cores.", "doubts": ["Some of these results are doubtful; see the notes after them."], "charge": {"at_the_core": 0, "in_the_perfect_crystal": 0}, "binding_energy_eV": {"r²SCAN": 1.47, "HSE06": 1.58, "dielectric-dependent r²SCAN hybrid": 1.45}, "agreement": "All find attraction. They span 0.13 eV, or 9% of their mean size.", "second_code": {"about": "r²SCAN single points on the same structures and k-points, in VASP at 520 eV with its own PAW files and from the same starting moments, with the charge 0 on both sides.", "binding_eV": {"VASP": 1.49, "our DFT code": 1.47}}, "by_charge": {"+2": {"r²SCAN at the core": "leaves holes in a band", "r²SCAN in the perfect crystal": "leaves holes in a band"}, "0": {"r²SCAN at the core": "5 Ge at 2.58–2.85 Å, 0.0 μB", "r²SCAN in the perfect crystal": "4 Ge at 2.61 Å, 0.0 μB", "binding_eV": {"r²SCAN": 1.47, "HSE06": 1.58}}, "−1": {"r²SCAN at the core": "6 Ge at 2.50–3.00 Å, 1.0 μB, but not stable while the clean core is neutral, so the core itself may hold these carriers", "r²SCAN in the perfect crystal": "not calculated"}, "−2": {"r²SCAN at the core": "6 Ge at 2.47–2.91 Å, 0.0 μB, but not stable while the clean core is neutral, so the core itself may hold these carriers", "r²SCAN in the perfect crystal": "leaves electrons in a band"}}, "charge_levels": {"about": "Transitions between the charges that count, in eV above the perfect crystal's valence edge, so with no shallow, hydrogen-like ones. HSE06 has only the charges that r²SCAN makes stable, or nearly so, in or near its gap, at the core or in the crystal. The core's are given only within the window in which the clean core stays neutral, as judged by the clean array's bands and by opening a bond to trap two carriers.", "r²SCAN": {"crystal's_gap": 0.34, "in_the_perfect_crystal": "none found", "window": [0.05, 0.15], "at_the_core": "none found", "binding_eV_with_the_Fermi_level_at_the_window's_ends": [1.47, 1.47]}, "HSE06": {"crystal's_gap": 0.77, "in_the_perfect_crystal": "none found", "window": [0.17, 0.42], "at_the_core": "none found", "binding_eV_with_the_Fermi_level_at_the_window's_ends": [1.58, 1.58]}}, "by_place": {"about": "r²SCAN's binding at each unlike place that it relaxed, with the charge 0 there and in the perfect crystal.", "columns": ["x from the core's middle (Å)", "y", "the clean site's volume (% over the crystal's)", "nearest atoms", "binding (eV)"], "rows": [[0.0, 0.9, 5.3, "5 Ge at 2.58–2.85 Å", 1.47], [0.8, 0.3, 5.5, "5 Ge at 2.58–2.86 Å", 1.44], [1.0, 3.8, 2.8, "5 Ge at 2.60–2.89 Å", 1.36], [0.1, -3.7, 5.5, "7 Ge at 2.57–3.16 Å", 0.98], [-3.6, 0.5, -3.3, "5 Ge at 2.52–2.78 Å", 0.77], [-9.8, -10.3, 0.3, "4 Ge at 2.61 Å", 0.04, "between the dislocations"]]}, "structures_in_r²SCAN": {"about": "Of the main states. Atoms are given in Å from the guest, with z along the line, and at the core y normal to {111}. The crystal's nearest neighbours are 2.46 Å apart. A Löwdin charge depends on its basis, and suits only a comparison of the two places.", "clean_core": {"period_ang": 8.03, "in_8.03_ang_of_line": {"rings_of_3_4_5_or_7_atoms": {"5": 4, "7": 8}, "atoms_without_their_four_usual_neighbours": {}}, "shortest_and_longest_bonds_ang": {"Ge–Ge": [2.4, 2.64]}, "least_and_greatest_bond_angle_deg": [92, 126]}, "at_the_core": {"ang_from_the_core's_middle": 0.9, "clean_site's_Voronoi_volume_percent_over_the_crystal's": 5.3, "clean_site's_neighbours": {"Ge": 4}, "electron's_potential_energy_at_the_clean_site_over_the_far_atoms'_eV": -0.0, "nearest_atoms": "5 Ge at 2.58–2.85 Å", "ang_off_its_site": 0.92, "host_atoms_that_moved_over_0.3_bonds": 0, "Lowdin_charge_e": 0.7, "moment_added_to_the_cell_muB": 0.0, "atoms": ["Hf 0.00 0.00 0.00", "Ge 0.44 -1.51 -2.05", "Ge -0.73 1.99 -1.52", "Ge -0.84 -0.45 2.56", "Ge -2.54 -1.10 -0.44", "Ge 2.74 -0.56 -0.54", "Ge -0.72 2.02 2.64", "Ge 2.82 1.92 -0.02", "Ge -1.87 2.85 0.64", "Ge 1.62 2.81 -1.92", "Ge 1.62 2.76 2.13", "Ge 0.69 -3.87 -1.41", "Ge 0.86 -1.44 3.93", "Ge -4.14 -0.45 1.34"]}, "in_the_perfect_crystal": {"nearest_atoms": "4 Ge at 2.61 Å", "ang_off_its_site": 0.01, "host_atoms_that_moved_over_0.3_bonds": 0, "Lowdin_charge_e": 0.92, "moment_added_to_the_cell_muB": 0.0, "relaxation_volume_from_the_cell's_pressure_ang3": 14.4, "atoms": ["Hf 0.00 0.00 0.00", "Ge 1.24 -0.88 -2.12", "Ge 1.24 -0.88 2.12", "Ge 0.01 2.61 0.00", "Ge -2.46 -0.88 0.00", "Ge 0.01 -0.01 4.05", "Ge 0.01 -0.01 -4.05", "Ge -3.52 -0.01 2.03", "Ge -1.17 3.32 2.03", "Ge -1.17 3.32 -2.03", "Ge -3.52 -0.01 -2.03", "Ge 2.35 3.32 0.00", "Ge -2.35 -3.32 0.00", "Ge 3.53 -0.01 -2.04", "Ge 3.53 -0.01 2.04", "Ge 1.18 -3.32 2.03", "Ge 1.18 -3.32 -2.04"]}}, "notes_on_the_results": {"doubts": ["In r²SCAN the clean cell would itself take up charge at that Fermi level, so the neutral line isn't the true reference there.", "Our DFT code warned of gap_may_close in HSE06 and the dielectric-dependent r²SCAN hybrid."]}, "run_times": ["r²SCAN relaxation of the host alone in the dipole's cell, with a search for lower electronic states, in our DFT code (576 atoms): 391 s on 32 vCPUs (AMD EPYC).", "a search of a defect's sites and shapes, with the learned potential PET-MAD, 2 runs (576 atoms): 385 to 599 s each on 16 vCPUs (AMD EPYC).", "r²SCAN relaxation of the defect in the dipole's cell, with a search for lower electronic states, in our DFT code, 17 runs (576 atoms): 37 to 64 s each on one H100.", "relaxations with a learned potential, and not DFT, 7 runs (576 atoms): 6 to 12 s each on one shared H100.", "r²SCAN relaxation of the host after the guest has left, in the dipole's cell, with a search for lower electronic states, in our DFT code, 5 runs (576 atoms): 30 to 33 s each on one H100.", "HSE06 single point of the defect in the dipole's cell, with a search for lower electronic states, in our DFT code, 3 runs (576 atoms): 57 to 64 s each on one H100.", "HSE06 single point of the host alone in the dipole's cell, with a search for lower electronic states, in our DFT code (576 atoms): 47 s on one H200.", "r²SCAN relaxation of carriers that the clean core traps, in the dipole's cell, with a search for lower electronic states, in our DFT code, 2 runs (576 atoms): 489 to 642 s each on 32 vCPUs (AMD EPYC).", "dielectric-dependent r²SCAN hybrid single point of the defect in the dipole's cell, with a search for lower electronic states, in our DFT code (576 atoms): 71 s on one H100.", "dielectric-dependent r²SCAN hybrid single point of the host alone in the dipole's cell, with a search for lower electronic states, in our DFT code (576 atoms): 63 s on one H100.", "r²SCAN relaxation of the host alone in the perfect supercell, with a search for lower electronic states, in our DFT code (576 atoms): 359 s on 32 vCPUs (AMD EPYC).", "r²SCAN relaxation of the defect in the perfect supercell, with a search for lower electronic states, in our DFT code (576 atoms): 712 s on 32 vCPUs (AMD EPYC).", "r²SCAN relaxation of the defect in the perfect supercell, with a search for lower electronic states, in our DFT code, 6 runs (576 atoms): 38 to 65 s each on one H100.", "HSE06 single point of the defect in the perfect supercell, with a search for lower electronic states, in our DFT code (576 atoms): 60 s on one H100.", "HSE06 single point of the host alone in the perfect supercell, with a search for lower electronic states, in our DFT code (576 atoms): 46 s on one H200.", "dielectric-dependent r²SCAN hybrid single point of the defect in the perfect supercell, with a search for lower electronic states, in our DFT code (576 atoms): 69 s on one H100.", "dielectric-dependent r²SCAN hybrid single point of the host alone in the perfect supercell, with a search for lower electronic states, in our DFT code (576 atoms): 62 s on one H200."]}